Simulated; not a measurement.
{"formula": "Nb4Cr5MnFe2", "space_group": "Amm2", "property": "orbital make-up of the electronic states", "method": {"name": "r²SCAN, with Löwdin's projections of the states", "program": "our DFT code", "known_error": "In our tests on 61 crystals, our DFT code and VASP agreed within 0.05 eV on a centre and 1 point on a share nine times in ten, but another choice of orbitals often changes a share by 10 to 60% of itself, and typically moves a centre by 0.1 eV, or by 0.3 for an early metal's d and 0.7 for a metal's p."}, "notes": ["Our DFT code projects the states on free atoms' orbitals, made orthogonal by Löwdin's method, and our own script averages over energy, so counts and shares are approximate.", "A shell's centre is the mean energy of the middle 80% of its filled states, over all its element's atoms, and its marks are the means around their 10% and 90% points. Its count includes its share of the bonds, so a formally empty shell has one too.", "Energies are from the Fermi level, and states are counted down to −12 eV, or −17 for Nb 4d and Cr 3d. A shell may have gaps between its marks, so its centre is a mean and needn't be a level. Weight in a distant band can pull a mark far out, and the centre too.", "Densities of states are of both spins, and are converged to about 5%, except beside narrow peaks and in dips. Those at the Fermi level are averaged over about 0.1 eV, so beside a steep edge they take in its tail.", "The rest of the states lies in shells that aren't named, such as most elements' outer s, or in no orbital, as between the atoms. Most metals' empty p shells aren't projected on, so their neighbours' counts and shares take in part of that weight.", "The remaining notes are on the crystal's structure and ground state.", "r²SCAN puts the magnetic metals Cr, Fe and Co too low in energy beside many of their compounds, so one that has been made can seem unstable, most of all where that element is among its competing phases.", "r²SCAN can give a metal moments that are too large, or that the real one lacks, and can choose the wrong order."], "caution": "The crystal's structure or ground state is in some doubt; see the notes after the results.", "structure": {"cell": {"a": 7.969, "b": 4.835, "c": 8.68}, "sites": [["Nb", "4c", 0.1879, 0, 0], ["Nb", "4c", 0.3102, 0, 0.3318], ["Cr", "2a", 0, 0, 0.4962], ["Cr", "4c", 0.2437, 0, 0.6655], ["Cr", "4e", 0.5, 0.2495, 0.0842], ["Mn", "2b", 0.5, 0, 0.8383], ["Fe", "4d", 0, 0.2457, 0.2513]], "relaxed_in": "r²SCAN", "starting_structure": "a calculated one, made by putting other elements into a structure from the Materials Project or the Crystallography Open Database and relaxing it with the learned potential PET-OMat"}, "values": {"filled_shells": {"Nb 4d": {"electrons_per_atom": 4.3, "centre_eV": -2.19, "lower_mark_eV": -4.2, "upper_mark_eV": -0.6}, "Cr 3d": {"electrons_per_atom": 5.2, "centre_eV": -2.02, "lower_mark_eV": -3.8, "upper_mark_eV": -0.6}, "Mn 3d": {"electrons_per_atom": 5.7, "centre_eV": -2.4, "lower_mark_eV": -3.9, "upper_mark_eV": -0.6}, "Fe 3d": {"electrons_per_atom": 6.7, "centre_eV": -2.68, "lower_mark_eV": -4.3, "upper_mark_eV": -0.9}}, "states_at_the_fermi_level_per_eV_per_atom": 0.87, "mean_states_per_eV_per_atom_in_ranges_from_the_fermi_level": {"−1.5 to 0 eV": 1.15, "−0.3 to 0 eV": 0.81, "0 to 0.3 eV": 0.92, "0 to 1.5 eV": 1.11}, "shares_at_the_fermi_level_percent": {"Cr 3d": 41, "Nb 4d": 29, "Fe 3d": 14, "Mn 3d": 6, "the rest": 9}, "states_at_the_fermi_level_per_eV_per_atom_of_its_element": {"Nb 4d": 0.76, "Cr 3d": 0.86, "Mn 3d": 0.64, "Fe 3d": 0.76}}, "ground_state": {"method": "r²SCAN", "program": "our DFT code", "energy_above_hull_meV_per_atom": 140, "magnetic_order": "ferrimagnetic", "kind_of_order_is_decided_in_this_method": false}, "notes_on_the_results": {"notes": ["Within 1.5 eV of the Fermi level the density of states, per eV and atom and averaged over about 0.1 eV, is highest (1.60) at the lower end of that range. Within 1.5 eV of the Fermi level it is lowest (0.78) at −0.15 eV.", "The remaining notes are on the crystal's structure and ground state.", "The magnetic order is undecided, since the lowest states are too close to rank with confidence.", "In its magnetic order, a distortion strains the crystal by up to 0.9%, which is averaged out in the structure that is given."]}, "run_times": {"this_property": ["Our DFT code, r²SCAN single point with density of states (12 atoms, 320 k-points, 2,160-point k-mesh for the density of states, spin-polarised): 6.0 min on 16 vCPUs (AMD EPYC)."]}}